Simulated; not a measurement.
{"formula": "Pu(HF2)F3", "space_group": "C2/c", "property": "electric field gradients and quadrupole couplings", "method": {"name": "r²SCAN+rVV10", "program": "dft", "known_error": "In our tests on 74 crystals, none a known magnet or with a U, 83 quadrupole couplings lay typically 10% from the measured ones, but small ones can be far off, and in four salts with nearly degenerate d orbitals Fe's Mössbauer splittings were mostly 1.6 to 3 times too large."}, "notes": ["The gradients are for atoms at rest. Vzz is the tensor's principal value of largest size. A coupling is the size of eQVzz/h, for the isotope's tabulated quadrupole moment Q (Stone, IAEA, INDC(NDS)-0833, 2021). A site's number counts its element's sites in the structure's order.", "Spin–orbit coupling is left out, which can move the gradients at and beside Pu. In our tests it moved some heavy elements' by next to nothing, and Bi's in Bi₂Se₃ by over half.", "The gradients are those of the magnetic state, whose order, uneven filling of the orbitals or slight distortion can give a site a gradient or an asymmetry that the structure's symmetry forbids. Where it makes a site's atoms differ, the largest is given. An NQR line leaves out the hyperfine field of that order, which would split it.", "Our tests had no ²H.", "The remaining notes are on the crystal's structure and ground state.", "A partly filled 5f shell has several states in r²SCAN, and a calculation can end in one that is up to 0.1 eV per atom above the lowest, with another gap and another ranking of the magnetic orders.", "r²SCAN puts the filled 5f levels of plutonium too high and the empty ones too low, so the real gap may be much wider than r²SCAN's, as it was by 1.5 to 2 eV in our tests of three dioxides.", "r²SCAN+rVV10 can choose the wrong magnetic order, or give one to a crystal that really has none."], "caution": "The crystal's structure or ground state is in some doubt; see the notes after the results.", "structure": {"cell": {"a": 7.234, "b": 6.722, "c": 8.554, "beta": 111.32}, "sites": [["Pu", "4c", 0.25, 0.25, 0], ["H", "4e", 0, 0.1626, 0.25], ["F", "4e", 0, 0.7617, 0.25], ["F", "8f", 0.0851, 0.1522, 0.1623], ["F", "8f", 0.1856, 0.4552, 0.5068]], "relaxed_in": "r²SCAN+rVV10", "starting_structure": "a calculated one from the Alexandria database"}, "values": {"sites": {"Pu": {"Vzz_1e21_V_per_m2": null}, "H": {"Vzz_1e21_V_per_m2": 1.08, "asymmetry": 0.09, "Vzz_axis": "towards a neighbouring F", "isotope": "2H", "quadrupole_coupling_size_MHz": 0.075, "highest_NQR_line_MHz": 0.058}, "F1": {"Vzz_1e21_V_per_m2": 7.55, "asymmetry": 0.11}, "F2": {"Vzz_1e21_V_per_m2": 13.6, "asymmetry": 0.16}, "F3": {"Vzz_1e21_V_per_m2": 5.06, "asymmetry": 0.72}}}, "ground_state": {"method": "r²SCAN+rVV10", "program": "dft", "energy_above_hull_meV_per_atom": 145, "magnetic_order": "antiferromagnetic"}, "notes_on_the_results": {"notes": ["In 10²¹ V/m², Vzz comes out as −46.2 (asymmetry 0.64) at Pu. That isn't given as a value, since the f shell may be partly filled, and this calculation can't be relied on for which of its orbitals are filled.", "The remaining notes are on the crystal's structure and ground state.", "Started from a learned potential's guess instead, DFT relaxes the crystal into another form, with space group C2/m and 10.84 Å³ per atom, which is 80 meV per atom lower, and which the energy above the hull doesn't count.", "The ground state's moments on plutonium are the spins alone, without the orbital moments that spin–orbit coupling brings. The real moments on plutonium, and their order, may be quite different, or they may vanish."]}, "run_times": {"this_property": ["r²SCAN+rVV10 single point with electric field gradients (14 atoms, 243 k-points, spin-polarised): 84 s on 16 vCPUs (Intel Xeon)."]}}